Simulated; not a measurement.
{"formula": "RhSbSe", "space_group": "Pmn2_1", "property": "plasma frequency and Fermi velocity", "method": {"name": "r²SCAN", "program": "The DFT code and BoltzTraP2 26.3.1", "known_error": "In our tests on 28 metals, its plasma frequencies missed the measured ones by 13% in the median and were mostly too high, most of all in the magnets Fe and FeSn, at 1.7 and 2.6 times the measured."}, "notes": ["BoltzTraP2 interpolated the bands from 693 irreducible k-points. The sums over the Fermi surface are at 300 K, without spin–orbit coupling. The plasma frequency is Drude's, unscreened. All electrons are taken to have one mean free path λ, which isn't calculated. Correlations that make electrons heavier are left out."], "caution": "Some of these results are doubtful; see the notes after them.", "structure": {"cell": {"a": 3.895, "b": 5.142, "c": 6.226}, "sites": [["Rh", "2a", 0, 0.2431, 0], ["Sb", "2a", 0, 0.4635, 0.372], ["Se", "2a", 0, 0.0481, 0.6276]], "relaxed_in": "r²SCAN", "starting_structure": "a calculated one from the Alexandria database"}, "values": {"plasma_frequency_eV": 0.89, "rms_fermi_velocity_1e5_m_per_s": 3.16, "resistivity_times_mean_free_path_1e-16_ohm_m2": 201, "lowest_plasma_frequency_eV": 0.75, "highest_plasma_frequency_eV": 0.99, "resistivity_times_mean_free_path_along_best_axis_1e-16_ohm_m2": 162, "resistivity_times_mean_free_path_along_worst_axis_1e-16_ohm_m2": 280}, "ground_state": {"method": "r²SCAN", "program": "dft", "energy_above_hull_meV_per_atom": 13, "magnetic_order": "none"}, "notes_on_the_results": {"notes": ["The plasma frequency is 0.99 eV along a, 0.91 along c and 0.75 along b, with a root mean square of 0.89. On their own k-mesh, these sums have 0.063 states per eV and atom at the Fermi level.", "The resistivity times λ is 162 × 10⁻¹⁶ Ω m² along a, 191 along c and 280 along b, with a harmonic mean of 201.", "In this method it has few carriers, whose number rests on a slight overlap of the bands, so these figures are only rough.", "The remaining notes are on the crystal's structure and ground state.", "The crystal lies 13 meV per atom above another structure of this formula, one from the Materials Project in space group P2_13."]}, "run_times": {"this_property": ["r²SCAN single point with band energies (6 atoms, 360 k-points, bands at 112 k-points): 28 s on 4 vCPUs (Intel Xeon).", "r²SCAN single point with band energies, 4 runs (6 atoms, 360 k-points): from 5 s (bands at 287 k-points) to 13 s (bands at 693 k-points) on 16 vCPUs (AMD EPYC), summing to 39 s.", "BoltzTraP2, band interpolation and Boltzmann transport, 3 runs (6 atoms, 3 bands): from 3 s (112 irreducible k-points) to 5 s (693 irreducible k-points) on 4 vCPUs (AMD EPYC), summing to 11 s.", "Together these used 13 vCPU-minutes."]}}